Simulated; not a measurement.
{"material": "NiSi on Ga₂AsP(001)", "family": "semiconductors under one contact", "design": {"semiconductor": "Ga2AsP", "face": "(001)", "contact": "NiSi"}, "name": "NiSi on Ga₂AsP(001)", "semiconductor": "Ga2AsP", "semiconductor_face": "(001)", "contact": "NiSi", "contact_structure": "MnP type", "contact_space_group": "Pnma", "spin": "none, so any magnetic order is left out", "terminating_element": null, "segregated_element": null, "method": "Periodic cells of alternating semiconductor and contact, each with two interfaces and its own orientation of the contact, which takes the strain. The learned potential PET-MAD chose each cell's endings and arrangement. Our DFT code then relaxed all but the semiconductor's middle in r²SCAN (PAW, 480 eV). A barrier joins r²SCAN's Fermi level to the bulk's HSE06 band edges through the electrostatic potential in that middle, with spin–orbit coupling in the valence edge. It and the interface energy are means of the cell's two interfaces. The interface energy is against the bulk semiconductor and the strained contact, whose strain energy is the learned potential's, at the chemical potentials given, which are in the middle of any range that is left free, and against the pure element for any added atoms. That with no reservoir has each cell at the potentials that favour it least, of those that the two crystals allow with the difference between the two mixed elements held as given. A relaxation has settled once its forces are under 0.12 eV/Å and the next step promises under 0.03 eV, or once they are under 0.35 eV/Å and two steps have gained under 0.03 eV.", "check_against_measurements": {"summary": "The calculated electron barriers were compared with 84 published values, for cleanly laid metals and a few silicides on 16 semiconductors, and their difference between two semiconductors under one contact was 0.42 eV off (root mean square), or 0.38 eV without two partly finished cases. Diamond, SiC, GaN and ZnO were then set aside, as their barriers had been 0.6 to 1.2 eV off in separate checks of changing the contact, and on the other eleven it was 0.30 eV off, against 0.58 eV for predicting none, with barriers that were 0.16 eV too low on average, and nearly 0.4 eV on ZnS, ZnTe and CdTe. The difference between two contacts on one III–V crystal was worse than predicting none, and so was that between two nitrides or other such compounds on Si or Ge. On Ge, counting a later comparison, six of the seven contacts that were calculated under 0.35 eV measure 0.49 to 0.60. The ordered alloys, InAs, GaSb, AlSb, AlP, BP, BAs, BeTe, CdSe, the polar faces of CdS, compound contacts on any of these but Si and Ge, hole barriers, interface energies and the effect of changing the face are unchecked.", "properties": {"electron barrier": {"bar": "missed, with an error in a change of 0.42 eV, against a bar of 0.40 and 1.50 for predicting no change, once two partly finished cases are counted", "least_change_taken_as_resolved": "0.45 eV"}}, "failed": {"a barrier's change between two contacts on one III–V crystal": "an error in a change of 0.22 eV, against a bar of 0.40 and 0.17 for predicting no change", "a barrier's change between two nitrides or other such compounds on Si or Ge": "an error in a change of 0.36 eV, against a bar of 0.40 and 0.26 for predicting no change"}}, "notes": ["arsenic's chemical potential is against its layers as r²SCAN relaxed them, which lie much further apart than in grey arsenic", "every interface is clean and at 0 K; the search lets the outer 3 to 4 Å of each crystal mix, which for a reactive metal can take up most or all of the contact, as that may be only 11 Å thick", "the search is short and can miss the lowest arrangement, and the barriers have no image lowering or band bending", "the k-mesh is shifted to leave out the zone's centre, so states at a band's very edge aren't sampled; a negative barrier means that the Fermi level lies in the band, and its size is rough", "VASP supplied the band edges' small steps from the k-mesh to the true extrema, and the spin–orbit shift", "the two mixed elements' chemical potentials differ as the energies of formation of GaAs and GaP do, or as nearly as the contact allows", "Ga₂AsP is an ordered crystal, which stands for the alloy with equal parts"], "caution": "Some of these results are doubtful; see the notes after them.", "electron_barrier_eV": 1.02, "hole_barrier_eV": 0.79, "hse06_band_gap_eV": 1.81, "interface_energy_J_per_m2": 1.43, "interface_energy_with_no_reservoir_J_per_m2": 2.06, "values_are": "means over the cells", "cells_without_a_result": 0, "barrier_standard_error_eV": 0.08, "barrier_standard_error_is": "from the 0.14 eV by which such a contact's cells usually scatter", "chemical_potentials_against_the_elements_eV": {"Ga": -0.44, "As": -0.44, "P": -0.59, "Ni": -0.48, "Si": -0.48}, "cells": [{"contact_face": "(100)", "contact_strains_percent": [-0.2, -0.4], "area_angstrom2": 92.7, "formula": "As30Ga54Ni70P31Si60", "electron_barrier_eV": 0.92, "hole_barrier_eV": 0.89, "interface_energy_J_per_m2": 1.44, "rough_electron_barriers_at_the_semiconductors_upper_and_lower_faces_from_the_field_in_its_middle_eV": [0.86, 0.97], "k_mesh": [6, 2, 1], "largest_force_eV_per_angstrom": 0.057, "relaxation_settled": true, "thickest_mixed_layer_angstrom": 0.0, "contact_atoms": 130, "contact_atoms_over_3.6_angstrom_from_the_semiconductors": 92, "structure_from_the_learned_potential": {"lattice_angstrom": [[3.93, 3.931, 0.0], [-11.791, 11.792, 0.0], [4.614, -4.888, 43.379]], "species": ["Ni", "Ni", "Ni", "Ni", "Ni", "Ni", "Ni", "Ni", "Ni", "Ni", "Si", "Si", "Si", "Si", "Si", "Si", "Si", "Si", "Si", "Si", "Ni", "Ni", "Ni", "Ni", "Ni", "Ni", "Ni", "Ni", "Ni", "Ni", "P", "P", "P", "P", "P", "P", "P", "Ga", "Ga", "Ga", "Ga", "Ga", "Ga", "As", "As", "As", "As", "As", "As", "Ga", "Ga", "Ga", "Ga", "Ga", "Ga", "P", "P", "P", "P", "P", "P", "Ga", "Ga", "Ga", "Ga", "Ga", "Ga", "As", "As", "As", "As", "As", "As", "Ga", "Ga", "Ga", "Ga", "Ga", "Ga", "P", "P", "P", "P", "P", "P", "Ga", "Ga", "Ga", "Ga", "Ga", "Ga", "As", "As", "As", "As", "As", "As", "Ga", "Ga", "Ga", "Ga", "Ga", "Ga", "P", "P", "P", "P", "P", "P", "Ga", "Ga", "Ga", "Ga", "Ga", "Ga", "As", "As", "As", "As", "As", "As", "Ga", "Ga", "Ga", "Ga", "Ga", "Ga", "P", "P", "P", "P", "P", "P", "Ga", "Ga", "Ga", "Ga", "Ga", "Ga", "As", "As", "As", "As", "As", "As", "Ni", "Ni", "Ni", "Ni", "Ni", "Ni", "Ni", "Ni", "Ni", "Ni", "Si", "Si", "Si", "Si", "Si", "Si", "Si", "Si", "Si", "Si", "Ni", "Ni", "Ni", "Ni", "Ni", "Ni", "Ni", "Ni", "Ni", "Ni", "Si", "Si", "Si", "Si", "Si", "Si", "Si", "Si", "Si", "Si", "Ni", "Ni", "Ni", "Ni", "Ni", "Ni", "Ni", "Ni", "Ni", "Ni", "Si", "Si", "Si", "Si", "Si", "Si", "Si", "Si", "Si", "Si", "Ni", "Ni", "Ni", "Ni", "Ni", "Ni", "Ni", "Ni", "Ni", "Ni", "Si", "Si", "Si", "Si", "Si", "Si", "Si", "Si", "Si", "Si", "Ni", "Ni", "Ni", "Ni", "Ni", "Ni", "Ni", "Ni", "Ni", "Ni", "Si", "Si", "Si", "Si", "Si", "Si", "Si", "Si", "Si", "Si"], "cartesian_positions_angstrom": [[-2.716, 7.324, -16.625], [-0.369, 4.937, -16.551], [-5.14, 9.677, -16.518], [1.984, 2.64, -16.496], [-7.365, 12.025, -16.486], [-0.046, 7.6, -16.528], [-7.099, 14.705, -16.462], [-2.42, 9.987, -16.488], [-4.791, 12.36, -16.44], [2.299, 5.289, -16.422], [-9.431, 12.356, -15.646], [-2.494, 5.242, -15.676], [-4.785, 7.603, -15.576], [-7.223, 9.982, -15.486], [-0.029, 2.887, -15.445], [-4.016, 10.74, -14.911], [-1.612, 8.35, -14.902], [3.105, 3.744, -14.845], [0.626, 6.018, -14.847], [-6.313, 13.086, -14.721], [-10.518, 11.268, -14.086], [-3.166, 6.842, -14.089], [-0.979, 4.591, -14.053], [-5.909, 6.446, -13.976], [1.753, 2.055, -13.93], [-3.52, 4.165, -13.947], [-5.586, 9.368, -13.904], [-7.978, 11.647, -13.875], [-1.29, 1.867, -13.858], [-8.161, 8.781, -13.826], [-3.453, 8.86, -13.217], [-1.173, 6.639, -13.135], [-5.908, 11.414, -12.858], [2.09, 3.917, -12.628], [-9.756, 12.291, -12.388], [-1.8, 3.439, -12.413], [-6.22, 7.902, -12.397], [0.061, 7.684, -11.291], [-7.762, 11.814, -11.225], [-11.757, 11.768, -11.182], [0.161, 3.93, -11.179], [-4.203, 7.956, -11.138], [-4.201, 11.808, -11.104], [-3.942, 5.844, -9.91], [-7.914, 9.872, -9.746], [-7.769, 13.752, -9.742], [0.05, 1.952, -9.735], [0.036, 5.857, -9.705], [-4.016, 9.853, -9.66], [-1.996, 5.87, -8.357], [-5.878, 5.881, -8.354], [-9.782, 13.742, -8.322], [-1.916, 1.97, -8.284], [-5.959, 9.818, -8.25], [-9.817, 9.87, -8.25], [-5.905, 11.804, -6.945], [-9.817, 11.815, -6.929], [-1.975, 7.847, -6.999], [-5.9, 7.831, -6.963], [1.982, 3.917, -6.966], [-1.971, 3.939, -6.961], [-7.861, 7.862, -5.61], [-7.861, 11.792, -5.61], [-3.93, 3.931, -5.61], [-3.93, 7.862, -5.61], [0.0, 0.0, -5.61], [0.0, 3.931, -5.61], [-7.861, 9.827, -4.171], [-7.861, 13.758, -4.171], [-3.93, 5.896, -4.171], [-3.93, 9.827, -4.171], [0.0, 1.965, -4.171], [0.0, 5.896, -4.171], [-5.896, 13.758, -2.731], [-9.826, 13.758, -2.731], [-1.965, 9.827, -2.731], [-5.896, 9.827, -2.731], [1.965, 5.896, -2.731], [-1.965, 5.896, -2.731], [-5.896, 11.792, -1.39], [-9.826, 11.792, -1.39], [-1.965, 7.862, -1.39], [-5.896, 7.862, -1.39], [1.965, 3.931, -1.39], [-1.965, 3.931, -1.39], [-7.861, 7.862, -0.048], [-7.861, 11.792, -0.048], [-3.93, 3.931, -0.048], [-3.93, 7.862, -0.048], [0.0, 0.0, -0.048], [0.0, 3.931, -0.048], [-7.861, 9.827, 1.39], [-7.861, 13.758, 1.39], [-3.93, 5.896, 1.39], [-3.93, 9.827, 1.39], [0.0, 1.965, 1.39], [0.0, 5.896, 1.39], [-5.896, 13.758, 2.83], [-9.826, 13.758, 2.83], [-1.965, 9.827, 2.83], [-5.896, 9.827, 2.83], [1.965, 5.896, 2.83], [-1.965, 5.896, 2.83], [-5.896, 11.792, 4.172], [-9.826, 11.792, 4.172], [-1.965, 7.862, 4.172], [-5.896, 7.862, 4.172], [1.965, 3.931, 4.172], [-1.965, 3.931, 4.172], [-7.861, 7.862, 5.513], [-7.861, 11.792, 5.513], [-3.93, 3.931, 5.513], [-3.93, 7.862, 5.513], [0.0, 0.0, 5.513], [0.0, 3.931, 5.513], [-7.862, 9.829, 6.951], [-7.862, 13.757, 6.967], [-3.946, 5.89, 6.938], [-3.93, 9.823, 6.979], [0.009, 1.965, 6.945], [0.003, 5.901, 6.952], [-1.987, 5.895, 8.349], [-1.948, 2.01, 8.368], [-9.815, 9.831, 8.389], [-9.835, 13.731, 8.397], [-5.914, 9.83, 8.404], [-1.949, 9.805, 8.412], [1.935, 3.96, 9.666], [-5.885, 7.853, 9.736], [-1.931, 7.788, 9.745], [-5.933, 11.822, 9.762], [-1.964, 3.98, 9.751], [-9.819, 11.762, 9.785], [3.866, 3.955, 11.011], [-3.957, 11.746, 11.055], [0.016, 4.08, 11.052], [-3.889, 7.904, 11.073], [0.031, 7.748, 11.126], [-7.864, 11.874, 11.182], [0.023, 2.047, 12.348], [-4.311, 5.859, 12.382], [-7.466, 9.782, 12.437], [-3.857, 9.818, 12.6], [-8.226, 13.866, 12.635], [0.553, 5.883, 12.809], [-5.736, 9.236, 13.955], [-0.898, 4.344, 13.968], [1.531, 1.912, 14.039], [-8.034, 11.442, 14.098], [-3.661, 4.084, 14.065], [-5.896, 6.131, 14.068], [-1.342, 1.706, 14.121], [-10.642, 10.965, 14.216], [-3.266, 6.616, 14.204], [-8.337, 8.869, 14.314], [-1.179, 6.381, 14.882], [1.148, 3.998, 14.922], [-5.923, 11.252, 14.951], [-3.677, 8.707, 14.94], [-8.267, 13.453, 15.088], [-6.688, 7.913, 15.543], [0.329, 0.843, 15.615], [-2.026, 3.317, 15.613], [-9.109, 10.37, 15.768], [-4.392, 5.542, 15.755], [-5.202, 9.535, 16.522], [1.878, 2.448, 16.56], [-0.447, 4.798, 16.548], [-7.506, 11.866, 16.618], [-2.819, 7.137, 16.582], [2.186, 5.144, 16.602], [-2.549, 9.838, 16.599], [-0.136, 7.409, 16.635], [-4.828, 12.176, 16.697], [-7.232, 14.568, 16.742], [-2.521, 5.059, 17.525], [-4.911, 7.458, 17.501], [-7.238, 9.78, 17.538], [-9.608, 12.182, 17.577], [-0.195, 2.725, 17.504], [0.603, 5.852, 18.254], [-1.748, 8.229, 18.225], [-4.116, 10.56, 18.244], [-6.442, 12.942, 18.29], [2.932, 3.534, 18.254], [-0.942, 4.316, 19.138], [-3.304, 6.678, 19.119], [-5.646, 9.02, 19.132], [-8.002, 11.389, 19.153], [1.4, 1.977, 19.137], [-3.612, 4.006, 19.206], [-5.965, 6.366, 19.19], [-8.302, 8.706, 19.228], [-10.702, 11.091, 19.24], [-1.257, 1.667, 19.204], [-1.233, 6.399, 20.088], [-3.57, 8.752, 20.087], [-5.929, 11.092, 20.105], [-8.313, 13.464, 20.105], [1.128, 4.047, 20.101], [-2.021, 3.257, 20.821], [-4.369, 5.614, 20.809], [-6.707, 7.954, 20.826], [-9.083, 10.31, 20.82], [0.334, 0.898, 20.825], [-0.476, 4.807, 21.702], [-2.825, 7.161, 21.702], [-5.161, 9.499, 21.713], [-7.528, 11.856, 21.702], [1.885, 2.443, 21.7], [-0.168, 7.473, 21.775], [-2.508, 9.814, 21.783], [-4.854, 12.165, 21.783], [-7.228, 14.539, 21.778], [2.19, 5.117, 21.782], [-2.551, 5.087, 22.661], [-4.898, 7.43, 22.68], [-7.238, 9.778, 22.665], [-9.602, 12.156, 22.658], [-0.196, 2.733, 22.662], [0.587, 5.873, 23.387], [-1.76, 8.226, 23.397], [-4.102, 10.568, 23.404], [-6.452, 12.927, 23.377], [2.966, 3.518, 23.377], [-0.963, 4.326, 24.278], [-3.296, 6.681, 24.284], [-5.648, 9.032, 24.302], [-7.995, 11.37, 24.26], [1.411, 1.97, 24.239], [-3.612, 4.017, 24.349], [-5.959, 6.37, 24.373], [-8.309, 8.715, 24.358], [-10.677, 11.069, 24.321], [-1.271, 1.663, 24.345], [-1.22, 6.402, 25.231], [-3.576, 8.744, 25.271], [-5.927, 11.115, 25.247], [-8.302, 13.44, 25.189], [1.104, 4.045, 25.221], [-2.037, 3.251, 25.967], [-4.34, 5.608, 25.972], [-6.736, 7.975, 25.99], [-9.066, 10.307, 25.947], [0.334, 0.876, 25.903]]}, "structure_relaxed_in_r2scan": {"lattice_angstrom": [[3.93, 3.931, 0.0], [-11.791, 11.792, 0.0], [4.633, -4.884, 43.336]], "species": ["Ni", "Ni", "Ni", "Ni", "Ni", "Ni", "Ni", "Ni", "Ni", "Ni", "Si", "Si", "Si", "Si", "Si", "Si", "Si", "Si", "Si", "Si", "Ni", "Ni", "Ni", "Ni", "Ni", "Ni", "Ni", "Ni", "Ni", "Ni", "P", "P", "P", "P", "P", "P", "P", "Ga", "Ga", "Ga", "Ga", "Ga", "Ga", "As", "As", "As", "As", "As", "As", "Ga", "Ga", "Ga", "Ga", "Ga", "Ga", "P", "P", "P", "P", "P", "P", "Ga", "Ga", "Ga", "Ga", "Ga", "Ga", "As", "As", "As", "As", "As", "As", "Ga", "Ga", "Ga", "Ga", "Ga", "Ga", "P", "P", "P", "P", "P", "P", "Ga", "Ga", "Ga", "Ga", "Ga", "Ga", "As", "As", "As", "As", "As", "As", "Ga", "Ga", "Ga", "Ga", "Ga", "Ga", "P", "P", "P", "P", "P", "P", "Ga", "Ga", "Ga", "Ga", "Ga", "Ga", "As", "As", "As", "As", "As", "As", "Ga", "Ga", "Ga", "Ga", "Ga", "Ga", "P", "P", "P", "P", "P", "P", "Ga", "Ga", "Ga", "Ga", "Ga", "Ga", "As", "As", "As", "As", "As", "As", "Ni", "Ni", "Ni", "Ni", "Ni", "Ni", "Ni", "Ni", "Ni", "Ni", "Si", "Si", "Si", "Si", "Si", "Si", "Si", "Si", "Si", "Si", "Ni", "Ni", "Ni", "Ni", "Ni", "Ni", "Ni", "Ni", "Ni", "Ni", "Si", "Si", "Si", "Si", "Si", "Si", "Si", "Si", "Si", "Si", "Ni", "Ni", "Ni", "Ni", "Ni", "Ni", "Ni", "Ni", "Ni", "Ni", "Si", "Si", "Si", "Si", "Si", "Si", "Si", "Si", "Si", "Si", "Ni", "Ni", "Ni", "Ni", "Ni", "Ni", "Ni", "Ni", "Ni", "Ni", "Si", "Si", "Si", "Si", "Si", "Si", "Si", "Si", "Si", "Si", "Ni", "Ni", "Ni", "Ni", "Ni", "Ni", "Ni", "Ni", "Ni", "Ni", "Si", "Si", "Si", "Si", "Si", "Si", "Si", "Si", "Si", "Si"], "cartesian_positions_angstrom": [[-2.732, 7.328, -16.623], [-0.382, 4.926, -16.539], [-5.139, 9.668, -16.496], [1.992, 2.639, -16.486], [-7.4, 12.029, -16.478], [-0.075, 7.606, -16.515], [-7.112, 14.71, -16.437], [-2.424, 9.972, -16.477], [-4.816, 12.359, -16.442], [2.285, 5.274, -16.403], [-9.462, 12.362, -15.624], [-2.519, 5.245, -15.652], [-4.795, 7.596, -15.564], [-7.225, 9.971, -15.494], [-0.032, 2.857, -15.446], [-4.01, 10.764, -14.905], [-1.621, 8.35, -14.868], [3.111, 3.75, -14.827], [0.604, 6.022, -14.85], [-6.341, 13.102, -14.722], [-10.517, 11.275, -14.052], [-3.169, 6.841, -14.108], [-0.978, 4.547, -14.08], [-5.93, 6.463, -13.964], [1.73, 2.096, -13.928], [-3.534, 4.138, -13.913], [-5.601, 9.394, -13.89], [-7.954, 11.632, -13.869], [-1.344, 1.893, -13.837], [-8.209, 8.789, -13.834], [-3.455, 8.861, -13.208], [-1.197, 6.596, -13.121], [-5.913, 11.434, -12.869], [2.079, 3.939, -12.613], [-9.734, 12.316, -12.378], [-1.764, 3.471, -12.384], [-6.19, 7.899, -12.361], [0.064, 7.726, -11.318], [-7.768, 11.801, -11.22], [-11.745, 11.763, -11.215], [0.19, 3.919, -11.142], [-4.183, 7.94, -11.128], [-4.201, 11.825, -11.124], [-3.932, 5.842, -9.885], [-7.908, 9.868, -9.732], [-7.762, 13.751, -9.747], [0.064, 1.931, -9.718], [0.039, 5.879, -9.708], [-4.01, 9.864, -9.661], [-1.985, 5.87, -8.347], [-5.877, 5.886, -8.346], [-9.768, 13.735, -8.314], [-1.916, 1.971, -8.285], [-5.946, 9.818, -8.248], [-9.817, 9.867, -8.245], [-5.903, 11.804, -6.938], [-9.814, 11.812, -6.921], [-1.973, 7.848, -6.987], [-5.899, 7.833, -6.952], [1.983, 3.92, -6.962], [-1.965, 3.937, -6.955], [-7.861, 7.862, -5.61], [-7.861, 11.792, -5.61], [-3.93, 3.931, -5.61], [-3.93, 7.862, -5.61], [0.0, 0.0, -5.61], [0.0, 3.931, -5.61], [-7.861, 9.827, -4.171], [-7.861, 13.758, -4.171], [-3.93, 5.896, -4.171], [-3.93, 9.827, -4.171], [0.0, 1.965, -4.171], [0.0, 5.896, -4.171], [-5.896, 13.758, -2.731], [-9.826, 13.758, -2.731], [-1.965, 9.827, -2.731], [-5.896, 9.827, -2.731], [1.965, 5.896, -2.731], [-1.965, 5.896, -2.731], [-5.896, 11.792, -1.39], [-9.826, 11.792, -1.39], [-1.965, 7.862, -1.39], [-5.896, 7.862, -1.39], [1.965, 3.931, -1.39], [-1.965, 3.931, -1.39], [-7.861, 7.862, -0.048], [-7.861, 11.792, -0.048], [-3.93, 3.931, -0.048], [-3.93, 7.862, -0.048], [0.0, 0.0, -0.048], [0.0, 3.931, -0.048], [-7.861, 9.827, 1.39], [-7.861, 13.758, 1.39], [-3.93, 5.896, 1.39], [-3.93, 9.827, 1.39], [0.0, 1.965, 1.39], [0.0, 5.896, 1.39], [-5.896, 13.758, 2.83], [-9.826, 13.758, 2.83], [-1.965, 9.827, 2.83], [-5.896, 9.827, 2.83], [1.965, 5.896, 2.83], [-1.965, 5.896, 2.83], [-5.896, 11.792, 4.172], [-9.826, 11.792, 4.172], [-1.965, 7.862, 4.172], [-5.896, 7.862, 4.172], [1.965, 3.931, 4.172], [-1.965, 3.931, 4.172], [-7.861, 7.862, 5.513], [-7.861, 11.792, 5.513], [-3.93, 3.931, 5.513], [-3.93, 7.862, 5.513], [0.0, 0.0, 5.513], [0.0, 3.931, 5.513], [-7.863, 9.829, 6.949], [-7.866, 13.76, 6.964], [-3.951, 5.893, 6.939], [-3.932, 9.825, 6.984], [0.007, 1.965, 6.946], [-0.001, 5.902, 6.947], [-1.99, 5.904, 8.35], [-1.954, 2.005, 8.373], [-9.818, 9.825, 8.391], [-9.839, 13.734, 8.408], [-5.922, 9.834, 8.417], [-1.948, 9.811, 8.43], [1.924, 3.964, 9.673], [-5.894, 7.861, 9.743], [-1.93, 7.788, 9.751], [-5.945, 11.828, 9.765], [-1.966, 3.984, 9.736], [-9.82, 11.759, 9.778], [3.867, 3.928, 11.004], [-3.97, 11.752, 11.074], [-0.006, 4.104, 11.066], [-3.898, 7.915, 11.087], [0.04, 7.781, 11.118], [-7.88, 11.861, 11.194], [0.021, 2.042, 12.318], [-4.304, 5.859, 12.384], [-7.467, 9.789, 12.442], [-3.854, 9.829, 12.608], [-8.261, 13.869, 12.64], [0.581, 5.892, 12.819], [-5.72, 9.257, 13.965], [-0.884, 4.365, 13.982], [1.502, 1.916, 14.02], [-8.056, 11.439, 14.1], [-3.674, 4.068, 14.087], [-5.901, 6.131, 14.073], [-1.313, 1.708, 14.096], [-10.655, 10.929, 14.241], [-3.27, 6.609, 14.209], [-8.341, 8.843, 14.306], [-1.188, 6.39, 14.893], [1.159, 3.997, 14.909], [-5.94, 11.251, 14.95], [-3.672, 8.699, 14.948], [-8.275, 13.435, 15.095], [-6.667, 7.908, 15.536], [0.352, 0.818, 15.63], [-2.018, 3.316, 15.614], [-9.105, 10.345, 15.766], [-4.397, 5.556, 15.768], [-5.199, 9.539, 16.526], [1.884, 2.443, 16.554], [-0.432, 4.8, 16.542], [-7.51, 11.851, 16.621], [-2.821, 7.128, 16.588], [2.199, 5.137, 16.585], [-2.55, 9.827, 16.611], [-0.13, 7.418, 16.636], [-4.819, 12.16, 16.695], [-7.236, 14.545, 16.756], [-2.503, 5.056, 17.534], [-4.907, 7.466, 17.513], [-7.229, 9.772, 17.543], [-9.609, 12.178, 17.58], [-0.183, 2.731, 17.513], [0.606, 5.854, 18.258], [-1.736, 8.23, 18.231], [-4.112, 10.557, 18.257], [-6.434, 12.934, 18.299], [2.938, 3.536, 18.262], [-0.938, 4.315, 19.14], [-3.295, 6.674, 19.116], [-5.648, 9.018, 19.138], [-8.008, 11.389, 19.146], [1.402, 1.968, 19.136], [-3.604, 4.004, 19.21], [-5.96, 6.366, 19.196], [-8.296, 8.707, 19.231], [-10.7, 11.083, 19.241], [-1.256, 1.671, 19.198], [-1.228, 6.394, 20.087], [-3.57, 8.745, 20.077], [-5.933, 11.09, 20.095], [-8.319, 13.454, 20.105], [1.132, 4.04, 20.092], [-2.023, 3.251, 20.819], [-4.368, 5.609, 20.802], [-6.712, 7.949, 20.823], [-9.081, 10.302, 20.815], [0.331, 0.895, 20.822], [-0.474, 4.8, 21.69], [-2.83, 7.162, 21.685], [-5.163, 9.497, 21.701], [-7.527, 11.851, 21.697], [1.882, 2.439, 21.703], [-0.164, 7.474, 21.775], [-2.506, 9.812, 21.772], [-4.852, 12.16, 21.777], [-7.223, 14.537, 21.764], [2.192, 5.112, 21.778], [-2.545, 5.093, 22.645], [-4.894, 7.43, 22.662], [-7.235, 9.782, 22.652], [-9.592, 12.152, 22.642], [-0.196, 2.729, 22.645], [0.588, 5.876, 23.374], [-1.763, 8.228, 23.379], [-4.093, 10.571, 23.39], [-6.452, 12.924, 23.365], [2.98, 3.522, 23.359], [-0.965, 4.322, 24.252], [-3.295, 6.679, 24.258], [-5.645, 9.029, 24.272], [-7.994, 11.362, 24.25], [1.418, 1.973, 24.217], [-3.619, 4.021, 24.327], [-5.953, 6.366, 24.354], [-8.313, 8.718, 24.337], [-10.676, 11.064, 24.299], [-1.269, 1.657, 24.331], [-1.225, 6.391, 25.203], [-3.572, 8.746, 25.236], [-5.92, 11.106, 25.216], [-8.302, 13.432, 25.162], [1.102, 4.04, 25.183], [-2.041, 3.246, 25.934], [-4.34, 5.61, 25.944], [-6.734, 7.974, 25.953], [-9.074, 10.296, 25.931], [0.344, 0.877, 25.869]]}}, {"contact_face": "(100)", "contact_strains_percent": [3.2, -3.6], "area_angstrom2": 92.7, "formula": "As30Ga54Ni70P30Si60", "electron_barrier_eV": 0.98, "hole_barrier_eV": 0.83, "interface_energy_J_per_m2": 1.39, "rough_electron_barriers_at_the_semiconductors_upper_and_lower_faces_from_the_field_in_its_middle_eV": [0.93, 1.03], "k_mesh": [4, 4, 1], "largest_force_eV_per_angstrom": 0.055, "relaxation_settled": true, "thickest_mixed_layer_angstrom": 0.0, "contact_atoms": 130, "contact_atoms_over_3.6_angstrom_from_the_semiconductors": 94, "structure_from_the_learned_potential": {"lattice_angstrom": [[3.93, 7.861, 0.0], [-7.861, 7.861, 0.0], [-2.311, -2.414, 43.276]], "species": ["Ni", "Ni", "Ni", "Ni", "Ni", "Ni", "Ni", "Ni", "Ni", "Ni", "Si", "Si", "Si", "Si", "Si", "Si", "Si", "Si", "Si", "Si", "Ni", "Ni", "Ni", "Ni", "Ni", "Ni", "Ni", "Ni", "Ni", "Ni", "P", "P", "P", "P", "P", "P", "Ga", "Ga", "Ga", "Ga", "Ga", "Ga", "As", "As", "As", "As", "As", "As", "Ga", "Ga", "Ga", "Ga", "Ga", "Ga", "P", "P", "P", "P", "P", "P", "Ga", "Ga", "Ga", "Ga", "Ga", "Ga", "As", "As", "As", "As", "As", "As", "Ga", "Ga", "Ga", "Ga", "Ga", "Ga", "P", "P", "P", "P", "P", "P", "Ga", "Ga", "Ga", "Ga", "Ga", "Ga", "As", "As", "As", "As", "As", "As", "Ga", "Ga", "Ga", "Ga", "Ga", "Ga", "P", "P", "P", "P", "P", "P", "Ga", "Ga", "Ga", "Ga", "Ga", "Ga", "As", "As", "As", "As", "As", "As", "Ga", "Ga", "Ga", "Ga", "Ga", "Ga", "P", "P", "P", "P", "P", "P", "Ga", "Ga", "Ga", "Ga", "Ga", "Ga", "As", "As", "As", "As", "As", "As", "Ni", "Ni", "Ni", "Ni", "Ni", "Ni", "Ni", "Ni", "Ni", "Ni", "Si", "Si", "Si", "Si", "Si", "Si", "Si", "Si", "Si", "Si", "Ni", "Ni", "Ni", "Ni", "Ni", "Ni", "Ni", "Ni", "Ni", "Ni", "Si", "Si", "Si", "Si", "Si", "Si", "Si", "Si", "Si", "Si", "Ni", "Ni", "Ni", "Ni", "Ni", "Ni", "Ni", "Ni", "Ni", "Ni", "Si", "Si", "Si", "Si", "Si", "Si", "Si", "Si", "Si", "Si", "Ni", "Ni", "Ni", "Ni", "Ni", "Ni", "Ni", "Ni", "Ni", "Ni", "Si", "Si", "Si", "Si", "Si", "Si", "Si", "Si", "Si", "Si", "Ni", "Ni", "Ni", "Ni", "Ni", "Ni", "Ni", "Ni", "Ni", "Ni", "Si", "Si", "Si", "Si", "Si", "Si", "Si", "Si", "Si", "Si"], "cartesian_positions_angstrom": [[-3.712, 11.716, -16.462], [3.339, 7.042, -16.458], [-1.39, 2.297, -16.432], [-2.145, 5.524, -16.407], [-2.901, 8.605, -16.351], [0.339, 4.467, -16.368], [-5.964, 6.16, -16.344], [-1.199, 10.767, -16.334], [-6.719, 9.24, -16.302], [-0.466, 7.7, -16.301], [2.48, 5.104, -15.532], [1.644, 8.227, -15.478], [-3.892, 6.692, -15.433], [-2.993, 3.636, -15.412], [-4.527, 9.845, -15.363], [-2.253, 12.182, -14.85], [-0.618, 5.87, -14.699], [-0.058, 2.714, -14.676], [-7.037, 7.554, -14.654], [-1.502, 9.133, -14.53], [2.666, 6.794, -14.02], [-4.338, 11.711, -13.942], [1.051, 4.553, -13.929], [1.822, 9.928, -13.9], [-2.703, 5.545, -13.834], [-5.409, 6.152, -13.79], [-3.651, 8.29, -13.776], [-6.059, 9.65, -13.776], [0.192, 7.798, -13.756], [-0.533, 11.129, -13.76], [-1.889, 7.368, -12.769], [-2.109, 3.831, -12.612], [-2.089, 12.211, -12.552], [-5.79, 7.893, -12.512], [2.059, 8.219, -12.484], [-5.881, 11.32, -12.331], [-0.115, 3.959, -11.256], [0.043, 7.828, -11.2], [-0.033, 11.736, -11.182], [-3.8, 7.89, -11.182], [-7.784, 7.89, -11.147], [-3.933, 11.799, -11.11], [-3.925, 5.886, -9.783], [-0.002, 5.877, -9.77], [-0.066, 9.787, -9.745], [-0.004, 2.009, -9.742], [-3.955, 13.783, -9.724], [-3.849, 9.82, -9.704], [1.947, 9.812, -8.328], [-1.971, 5.88, -8.322], [-5.885, 5.916, -8.319], [-5.888, 9.842, -8.322], [1.943, 5.895, -8.291], [-1.946, 9.816, -8.229], [-1.958, 11.812, -6.954], [-5.895, 7.873, -6.97], [1.97, 3.929, -6.959], [1.955, 7.861, -6.962], [-1.971, 3.919, -6.972], [-1.966, 7.831, -6.945], [-3.93, 3.931, -5.61], [-3.93, 7.862, -5.61], [-3.93, 11.792, -5.61], [0.0, 0.0, -5.61], [0.0, 3.931, -5.61], [0.0, 7.862, -5.61], [-3.93, 5.896, -4.171], [-3.93, 9.827, -4.171], [-3.93, 13.758, -4.171], [0.0, 1.965, -4.171], [0.0, 5.896, -4.171], [0.0, 9.827, -4.171], [-1.965, 13.758, -2.731], [-5.896, 9.827, -2.731], [1.965, 5.896, -2.731], [1.965, 9.827, -2.731], [-1.965, 5.896, -2.731], [-1.965, 9.827, -2.731], [-1.965, 11.792, -1.39], [-5.896, 7.862, -1.39], [1.965, 3.931, -1.39], [1.965, 7.862, -1.39], [-1.965, 3.931, -1.39], [-1.965, 7.862, -1.39], [-3.93, 3.931, -0.048], [-3.93, 7.862, -0.048], [-3.93, 11.792, -0.048], [0.0, 0.0, -0.048], [0.0, 3.931, -0.048], [0.0, 7.862, -0.048], [-3.93, 5.896, 1.39], [-3.93, 9.827, 1.39], [-3.93, 13.758, 1.39], [0.0, 1.965, 1.39], [0.0, 5.896, 1.39], [0.0, 9.827, 1.39], [-1.965, 13.758, 2.83], [-5.896, 9.827, 2.83], [1.965, 5.896, 2.83], [1.965, 9.827, 2.83], [-1.965, 5.896, 2.83], [-1.965, 9.827, 2.83], [-1.965, 11.792, 4.172], [-5.896, 7.862, 4.172], [1.965, 3.931, 4.172], [1.965, 7.862, 4.172], [-1.965, 3.931, 4.172], [-1.965, 7.862, 4.172], [-3.93, 3.931, 5.513], [-3.93, 7.862, 5.513], [-3.93, 11.792, 5.513], [0.0, 0.0, 5.513], [0.0, 3.931, 5.513], [0.0, 7.862, 5.513], [-3.937, 5.896, 6.969], [-3.916, 9.829, 6.953], [-3.905, 13.753, 6.956], [-0.008, 1.963, 6.956], [-0.022, 5.899, 6.953], [-0.011, 9.824, 6.95], [1.968, 5.892, 8.332], [-5.889, 9.826, 8.362], [1.946, 9.823, 8.379], [-1.979, 5.946, 8.409], [-1.958, 9.834, 8.403], [-1.956, 13.712, 8.432], [-2.031, 3.95, 9.698], [-5.822, 7.864, 9.707], [1.952, 7.817, 9.708], [-5.889, 11.812, 9.703], [-1.928, 7.922, 9.812], [-2.007, 11.726, 9.824], [-0.022, 3.982, 10.931], [-3.896, 15.672, 10.94], [-3.956, 4.0, 11.139], [-3.899, 7.936, 11.15], [0.059, 7.895, 11.156], [-4.013, 11.705, 11.169], [-0.082, 1.988, 12.292], [-3.689, 13.753, 12.436], [-0.388, 5.856, 12.516], [0.546, 9.867, 12.608], [-3.935, 5.949, 12.606], [-4.424, 9.792, 12.777], [-0.369, 7.75, 13.96], [-5.883, 6.003, 13.981], [0.382, 4.271, 14.004], [-6.557, 9.378, 14.011], [-1.164, 10.66, 14.055], [-2.107, 5.461, 14.036], [-3.578, 11.724, 14.078], [-1.422, 2.116, 14.107], [-2.897, 8.599, 14.124], [3.408, 7.041, 14.22], [1.326, 6.307, 14.728], [-4.224, 4.733, 14.876], [-5.02, 7.932, 14.908], [-5.678, 11.229, 14.923], [0.428, 9.501, 15.087], [-1.85, 7.184, 15.565], [-1.144, 3.985, 15.575], [-2.68, 10.296, 15.642], [-3.427, 13.449, 15.644], [-0.215, 0.914, 15.652], [0.278, 7.641, 16.505], [-5.237, 6.168, 16.517], [-5.994, 9.39, 16.526], [1.024, 4.699, 16.522], [-0.552, 10.947, 16.594], [-2.769, 5.277, 16.569], [-1.942, 2.092, 16.624], [-3.535, 8.362, 16.623], [2.765, 6.848, 16.622], [-4.316, 11.572, 16.652], [-6.895, 7.447, 17.505], [0.17, 2.763, 17.499], [-0.686, 5.828, 17.493], [-1.393, 8.966, 17.498], [-2.215, 12.163, 17.552], [2.493, 5.108, 18.212], [1.708, 8.191, 18.21], [-2.986, 3.509, 18.214], [-3.796, 6.635, 18.214], [-4.548, 9.792, 18.219], [-5.894, 6.054, 19.127], [-6.667, 9.198, 19.114], [0.39, 4.48, 19.125], [-0.392, 7.593, 19.122], [-1.168, 10.733, 19.126], [3.412, 7.002, 19.189], [-1.312, 2.256, 19.169], [-2.115, 5.413, 19.188], [-2.88, 8.54, 19.184], [-3.687, 11.718, 19.203], [-4.995, 7.962, 20.095], [-5.787, 11.106, 20.09], [1.294, 6.382, 20.104], [0.51, 9.506, 20.087], [-4.223, 4.799, 20.091], [-3.426, 13.465, 20.802], [-0.272, 0.886, 20.792], [-1.076, 4.009, 20.791], [-1.858, 7.161, 20.804], [-2.642, 10.306, 20.789], [-5.244, 6.201, 21.702], [-6.028, 9.354, 21.707], [1.038, 4.619, 21.703], [0.255, 7.77, 21.71], [-0.53, 10.909, 21.7], [2.76, 6.838, 21.769], [-1.962, 2.1, 21.766], [-2.751, 5.244, 21.763], [-3.532, 8.404, 21.77], [-4.316, 11.546, 21.766], [-6.92, 7.436, 22.674], [0.145, 2.71, 22.687], [-0.643, 5.853, 22.668], [-1.422, 9.008, 22.683], [-2.21, 12.149, 22.674], [2.501, 5.074, 23.373], [1.719, 8.21, 23.386], [-3.004, 3.492, 23.38], [-3.777, 6.647, 23.374], [-4.562, 9.802, 23.385], [-5.887, 6.037, 24.287], [-6.664, 9.174, 24.286], [0.384, 4.471, 24.28], [-0.388, 7.596, 24.284], [-1.184, 10.769, 24.296], [3.409, 6.973, 24.352], [-1.328, 2.256, 24.35], [-2.107, 5.404, 24.338], [-2.886, 8.567, 24.353], [-3.675, 11.719, 24.359], [-4.976, 7.921, 25.258], [-5.788, 11.106, 25.247], [1.307, 6.378, 25.266], [0.477, 9.518, 25.263], [-4.204, 4.825, 25.263], [-3.403, 13.495, 25.989], [-0.279, 0.839, 25.953], [-1.123, 4.016, 25.95], [-1.864, 7.148, 25.94], [-2.662, 10.311, 25.973]]}, "structure_relaxed_in_r2scan": {"lattice_angstrom": [[3.93, 7.861, 0.0], [-7.861, 7.861, 0.0], [-2.303, -2.407, 43.275]], "species": ["Ni", "Ni", "Ni", "Ni", "Ni", "Ni", "Ni", "Ni", "Ni", "Ni", "Si", "Si", "Si", "Si", "Si", "Si", "Si", "Si", "Si", "Si", "Ni", "Ni", "Ni", "Ni", "Ni", "Ni", "Ni", "Ni", "Ni", "Ni", "P", "P", "P", "P", "P", "P", "Ga", "Ga", "Ga", "Ga", "Ga", "Ga", "As", "As", "As", "As", "As", "As", "Ga", "Ga", "Ga", "Ga", "Ga", "Ga", "P", "P", "P", "P", "P", "P", "Ga", "Ga", "Ga", "Ga", "Ga", "Ga", "As", "As", "As", "As", "As", "As", "Ga", "Ga", "Ga", "Ga", "Ga", "Ga", "P", "P", "P", "P", "P", "P", "Ga", "Ga", "Ga", "Ga", "Ga", "Ga", "As", "As", "As", "As", "As", "As", "Ga", "Ga", "Ga", "Ga", "Ga", "Ga", "P", "P", "P", "P", "P", "P", "Ga", "Ga", "Ga", "Ga", "Ga", "Ga", "As", "As", "As", "As", "As", "As", "Ga", "Ga", "Ga", "Ga", "Ga", "Ga", "P", "P", "P", "P", "P", "P", "Ga", "Ga", "Ga", "Ga", "Ga", "Ga", "As", "As", "As", "As", "As", "As", "Ni", "Ni", "Ni", "Ni", "Ni", "Ni", "Ni", "Ni", "Ni", "Ni", "Si", "Si", "Si", "Si", "Si", "Si", "Si", "Si", "Si", "Si", "Ni", "Ni", "Ni", "Ni", "Ni", "Ni", "Ni", "Ni", "Ni", "Ni", "Si", "Si", "Si", "Si", "Si", "Si", "Si", "Si", "Si", "Si", "Ni", "Ni", "Ni", "Ni", "Ni", "Ni", "Ni", "Ni", "Ni", "Ni", "Si", "Si", "Si", "Si", "Si", "Si", "Si", "Si", "Si", "Si", "Ni", "Ni", "Ni", "Ni", "Ni", "Ni", "Ni", "Ni", "Ni", "Ni", "Si", "Si", "Si", "Si", "Si", "Si", "Si", "Si", "Si", "Si", "Ni", "Ni", "Ni", "Ni", "Ni", "Ni", "Ni", "Ni", "Ni", "Ni", "Si", "Si", "Si", "Si", "Si", "Si", "Si", "Si", "Si", "Si"], "cartesian_positions_angstrom": [[-3.697, 11.676, -16.445], [3.332, 7.042, -16.445], [-1.4, 2.306, -16.427], [-2.142, 5.527, -16.399], [-2.9, 8.613, -16.34], [0.335, 4.46, -16.343], [-5.988, 6.165, -16.338], [-1.213, 10.736, -16.336], [-6.734, 9.213, -16.283], [-0.472, 7.699, -16.276], [2.498, 5.057, -15.534], [1.642, 8.227, -15.43], [-3.911, 6.683, -15.415], [-3.03, 3.639, -15.41], [-4.54, 9.821, -15.34], [-2.21, 12.185, -14.868], [-0.607, 5.878, -14.692], [-0.053, 2.693, -14.675], [-7.075, 7.541, -14.612], [-1.508, 9.132, -14.496], [2.642, 6.726, -14.025], [-4.299, 11.693, -13.924], [1.048, 4.545, -13.917], [1.839, 9.964, -13.891], [-2.684, 5.546, -13.838], [-5.444, 6.155, -13.79], [-3.644, 8.264, -13.775], [-6.079, 9.646, -13.759], [0.173, 7.806, -13.726], [-0.537, 11.105, -13.738], [-1.893, 7.378, -12.734], [-2.098, 3.855, -12.588], [-2.114, 12.185, -12.567], [-5.781, 7.89, -12.495], [2.113, 8.203, -12.526], [-5.86, 11.309, -12.336], [-0.113, 3.971, -11.256], [0.103, 7.831, -11.213], [-0.062, 11.721, -11.206], [-3.766, 7.91, -11.188], [-7.761, 7.903, -11.136], [-3.929, 11.784, -11.09], [-3.931, 5.884, -9.805], [0.009, 5.892, -9.758], [-0.045, 9.781, -9.746], [0.012, 2.021, -9.732], [-3.951, 13.781, -9.718], [-3.846, 9.814, -9.683], [1.96, 9.82, -8.321], [-1.975, 5.883, -8.331], [-5.88, 5.905, -8.32], [-5.88, 9.84, -8.304], [1.952, 5.894, -8.283], [-1.93, 9.812, -8.224], [-1.954, 11.808, -6.946], [-5.894, 7.866, -6.962], [1.971, 3.932, -6.947], [1.96, 7.863, -6.957], [-1.97, 3.924, -6.966], [-1.966, 7.83, -6.942], [-3.93, 3.931, -5.61], [-3.93, 7.862, -5.61], [-3.93, 11.792, -5.61], [0.0, 0.0, -5.61], [0.0, 3.931, -5.61], [0.0, 7.862, -5.61], [-3.93, 5.896, -4.171], [-3.93, 9.827, -4.171], [-3.93, 13.758, -4.171], [0.0, 1.965, -4.171], [0.0, 5.896, -4.171], [0.0, 9.827, -4.171], [-1.965, 13.758, -2.731], [-5.896, 9.827, -2.731], [1.965, 5.896, -2.731], [1.965, 9.827, -2.731], [-1.965, 5.896, -2.731], [-1.965, 9.827, -2.731], [-1.965, 11.792, -1.39], [-5.896, 7.862, -1.39], [1.965, 3.931, -1.39], [1.965, 7.862, -1.39], [-1.965, 3.931, -1.39], [-1.965, 7.862, -1.39], [-3.93, 3.931, -0.048], [-3.93, 7.862, -0.048], [-3.93, 11.792, -0.048], [0.0, 0.0, -0.048], [0.0, 3.931, -0.048], [0.0, 7.862, -0.048], [-3.93, 5.896, 1.39], [-3.93, 9.827, 1.39], [-3.93, 13.758, 1.39], [0.0, 1.965, 1.39], [0.0, 5.896, 1.39], [0.0, 9.827, 1.39], [-1.965, 13.758, 2.83], [-5.896, 9.827, 2.83], [1.965, 5.896, 2.83], [1.965, 9.827, 2.83], [-1.965, 5.896, 2.83], [-1.965, 9.827, 2.83], [-1.965, 11.792, 4.172], [-5.896, 7.862, 4.172], [1.965, 3.931, 4.172], [1.965, 7.862, 4.172], [-1.965, 3.931, 4.172], [-1.965, 7.862, 4.172], [-3.93, 3.931, 5.513], [-3.93, 7.862, 5.513], [-3.93, 11.792, 5.513], [0.0, 0.0, 5.513], [0.0, 3.931, 5.513], [0.0, 7.862, 5.513], [-3.936, 5.897, 6.966], [-3.915, 9.83, 6.945], [-3.909, 13.756, 6.949], [-0.013, 1.964, 6.955], [-0.023, 5.898, 6.943], [-0.016, 9.829, 6.945], [1.962, 5.889, 8.336], [-5.886, 9.82, 8.363], [1.938, 9.822, 8.388], [-1.973, 5.951, 8.416], [-1.963, 9.837, 8.41], [-1.962, 13.712, 8.434], [-2.015, 3.957, 9.693], [-5.836, 7.862, 9.693], [1.926, 7.816, 9.697], [-5.876, 11.807, 9.691], [-1.941, 7.928, 9.811], [-2.005, 11.732, 9.825], [-0.002, 3.97, 10.932], [-3.917, 15.645, 10.919], [-3.937, 3.992, 11.136], [-3.922, 7.916, 11.151], [0.04, 7.892, 11.17], [-4.008, 11.717, 11.179], [-0.07, 1.961, 12.26], [-3.749, 13.764, 12.438], [-0.411, 5.84, 12.502], [0.58, 9.871, 12.601], [-3.951, 5.939, 12.593], [-4.455, 9.779, 12.755], [-0.375, 7.754, 13.934], [-5.892, 6.02, 13.968], [0.367, 4.333, 14.03], [-6.571, 9.381, 14.003], [-1.146, 10.623, 14.05], [-2.126, 5.461, 14.03], [-3.587, 11.671, 14.087], [-1.382, 2.132, 14.087], [-2.915, 8.649, 14.137], [3.413, 7.04, 14.232], [1.342, 6.334, 14.684], [-4.249, 4.72, 14.844], [-5.034, 7.931, 14.878], [-5.702, 11.244, 14.901], [0.462, 9.481, 15.058], [-1.85, 7.193, 15.537], [-1.158, 3.99, 15.571], [-2.647, 10.306, 15.655], [-3.418, 13.438, 15.62], [-0.217, 0.907, 15.653], [0.29, 7.634, 16.487], [-5.235, 6.171, 16.498], [-5.994, 9.387, 16.51], [1.026, 4.709, 16.516], [-0.53, 10.926, 16.587], [-2.791, 5.281, 16.547], [-1.945, 2.079, 16.617], [-3.551, 8.351, 16.612], [2.767, 6.824, 16.619], [-4.323, 11.56, 16.636], [-6.89, 7.44, 17.499], [0.177, 2.766, 17.489], [-0.691, 5.824, 17.48], [-1.388, 8.943, 17.485], [-2.199, 12.152, 17.537], [2.495, 5.097, 18.213], [1.713, 8.185, 18.207], [-2.975, 3.514, 18.212], [-3.797, 6.627, 18.212], [-4.552, 9.786, 18.214], [-5.904, 6.039, 19.122], [-6.679, 9.2, 19.108], [0.379, 4.478, 19.13], [-0.404, 7.588, 19.123], [-1.171, 10.719, 19.12], [3.422, 7.005, 19.186], [-1.302, 2.261, 19.166], [-2.104, 5.42, 19.188], [-2.878, 8.543, 19.177], [-3.671, 11.71, 19.193], [-5.006, 7.955, 20.08], [-5.793, 11.108, 20.076], [1.288, 6.384, 20.092], [0.51, 9.499, 20.078], [-4.225, 4.795, 20.073], [-3.433, 13.46, 20.802], [-0.274, 0.883, 20.794], [-1.084, 4.01, 20.798], [-1.865, 7.162, 20.81], [-2.643, 10.3, 20.792], [-5.239, 6.194, 21.7], [-6.025, 9.351, 21.705], [1.042, 4.622, 21.708], [0.259, 7.767, 21.722], [-0.523, 10.909, 21.7], [2.753, 6.833, 21.761], [-1.965, 2.094, 21.76], [-2.76, 5.242, 21.759], [-3.543, 8.402, 21.763], [-4.324, 11.537, 21.762], [-6.911, 7.43, 22.667], [0.15, 2.705, 22.678], [-0.639, 5.848, 22.666], [-1.419, 9.008, 22.678], [-2.208, 12.142, 22.66], [2.503, 5.071, 23.383], [1.729, 8.209, 23.397], [-2.993, 3.486, 23.386], [-3.768, 6.642, 23.379], [-4.566, 9.796, 23.392], [-5.893, 6.017, 24.273], [-6.679, 9.169, 24.296], [0.372, 4.452, 24.285], [-0.397, 7.596, 24.288], [-1.194, 10.773, 24.302], [3.419, 6.974, 24.348], [-1.317, 2.258, 24.352], [-2.096, 5.398, 24.345], [-2.883, 8.57, 24.348], [-3.672, 11.716, 24.358], [-4.979, 7.907, 25.24], [-5.794, 11.099, 25.253], [1.3, 6.372, 25.268], [0.477, 9.529, 25.269], [-4.202, 4.829, 25.274], [-3.397, 13.495, 25.989], [-0.289, 0.823, 25.968], [-1.122, 4.019, 25.972], [-1.863, 7.147, 25.944], [-2.673, 10.314, 25.987]]}}, {"contact_face": "(100)", "contact_strains_percent": [5.0, -5.3], "area_angstrom2": 92.7, "formula": "As29Ga54Ni70P29Si60", "electron_barrier_eV": 1.17, "hole_barrier_eV": 0.64, "interface_energy_J_per_m2": 1.47, "k_mesh": [4, 4, 1], "largest_force_eV_per_angstrom": 0.063, "relaxation_settled": true, "thickest_mixed_layer_angstrom": 0.0, "contact_atoms": 130, "contact_atoms_over_3.6_angstrom_from_the_semiconductors": 92, "structure_from_the_learned_potential": {"lattice_angstrom": [[3.93, 7.861, 0.0], [-7.861, 7.861, 0.0], [0.962, -0.3, 42.427]], "species": ["Ni", "Ni", "Ni", "Ni", "Ni", "Ni", "Ni", "Ni", "Ni", "Ni", "Si", "Si", "Si", "Si", "Si", "Si", "Si", "Si", "Si", "Si", "Ni", "Ni", "Ni", "Ni", "Ni", "Ni", "Ni", "Ni", "Ni", "Ni", "P", "P", "P", "P", "P", "Ga", "Ga", "Ga", "Ga", "Ga", "Ga", "As", "As", "As", "As", "As", "As", "Ga", "Ga", "Ga", "Ga", "Ga", "Ga", "P", "P", "P", "P", "P", "P", "Ga", "Ga", "Ga", "Ga", "Ga", "Ga", "As", "As", "As", "As", "As", "As", "Ga", "Ga", "Ga", "Ga", "Ga", "Ga", "P", "P", "P", "P", "P", "P", "Ga", "Ga", "Ga", "Ga", "Ga", "Ga", "As", "As", "As", "As", "As", "As", "Ga", "Ga", "Ga", "Ga", "Ga", "Ga", "P", "P", "P", "P", "P", "P", "Ga", "Ga", "Ga", "Ga", "Ga", "Ga", "As", "As", "As", "As", "As", "As", "Ga", "Ga", "Ga", "Ga", "Ga", "Ga", "P", "P", "P", "P", "P", "P", "Ga", "Ga", "Ga", "Ga", "Ga", "Ga", "As", "As", "As", "As", "As", "Ni", "Ni", "Ni", "Ni", "Ni", "Ni", "Ni", "Ni", "Ni", "Ni", "Si", "Si", "Si", "Si", "Si", "Si", "Si", "Si", "Si", "Si", "Ni", "Ni", "Ni", "Ni", "Ni", "Ni", "Ni", "Ni", "Ni", "Ni", "Si", "Si", "Si", "Si", "Si", "Si", "Si", "Si", "Si", "Si", "Ni", "Ni", "Ni", "Ni", "Ni", "Ni", "Ni", "Ni", "Ni", "Ni", "Si", "Si", "Si", "Si", "Si", "Si", "Si", "Si", "Si", "Si", "Ni", "Ni", "Ni", "Ni", "Ni", "Ni", "Ni", "Ni", "Ni", "Ni", "Si", "Si", "Si", "Si", "Si", "Si", "Si", "Si", "Si", "Si", "Ni", "Ni", "Ni", "Ni", "Ni", "Ni", "Ni", "Ni", "Ni", "Ni", "Si", "Si", "Si", "Si", "Si", "Si", "Si", "Si", "Si", "Si"], "cartesian_positions_angstrom": [[-2.264, 12.762, -16.286], [0.074, 7.878, -16.15], [-5.384, 10.966, -16.133], [-0.773, 1.511, -16.096], [-3.063, 6.415, -16.089], [-3.741, 3.884, -16.04], [2.472, 6.888, -16.009], [-2.962, 10.172, -16.019], [-0.677, 5.328, -15.991], [-6.17, 8.557, -15.922], [0.3, 3.366, -15.396], [-4.332, 12.788, -15.251], [1.05, 9.738, -15.24], [-1.921, 8.209, -15.185], [-5.162, 6.611, -15.082], [-1.644, 11.492, -14.632], [0.676, 6.493, -14.411], [-4.559, 9.566, -14.33], [-0.057, 0.127, -14.288], [-2.431, 5.179, -14.237], [-6.598, 10.205, -13.726], [-2.676, 13.327, -13.724], [-3.397, 7.228, -13.683], [-0.06, 8.476, -13.607], [0.278, 11.083, -13.589], [-0.225, 4.539, -13.566], [-1.348, 1.952, -13.553], [-2.39, 9.676, -13.545], [2.697, 6.081, -13.515], [-5.854, 7.874, -13.31], [1.941, 4.125, -12.633], [1.915, 7.938, -12.544], [-2.032, 11.634, -12.394], [-1.852, 7.931, -12.363], [-1.907, 3.734, -12.365], [-7.444, 7.824, -11.482], [-4.304, 7.811, -11.435], [-4.076, 11.798, -11.105], [0.163, 3.964, -11.043], [-0.036, 11.802, -11.058], [0.092, 7.891, -11.001], [0.05, 1.869, -9.823], [-3.998, 9.724, -9.828], [-3.911, 13.836, -9.798], [-3.963, 5.977, -9.77], [0.019, 5.911, -9.639], [0.006, 9.853, -9.626], [-5.899, 9.802, -8.315], [-1.983, 13.743, -8.311], [-2.041, 9.804, -8.323], [-1.894, 1.962, -8.308], [-2.005, 5.92, -8.3], [2.026, 5.925, -8.28], [-1.984, 11.774, -6.971], [-5.898, 7.847, -6.952], [1.978, 3.924, -6.971], [1.98, 7.877, -6.941], [-1.958, 3.936, -6.97], [-1.98, 7.865, -6.949], [-3.93, 3.931, -5.61], [-3.93, 7.862, -5.61], [-3.93, 11.792, -5.61], [0.0, 0.0, -5.61], [0.0, 3.931, -5.61], [0.0, 7.862, -5.61], [-3.93, 5.896, -4.171], [-3.93, 9.827, -4.171], [-3.93, 13.758, -4.171], [0.0, 1.965, -4.171], [0.0, 5.896, -4.171], [0.0, 9.827, -4.171], [-1.965, 13.758, -2.731], [-5.896, 9.827, -2.731], [1.965, 5.896, -2.731], [1.965, 9.827, -2.731], [-1.965, 5.896, -2.731], [-1.965, 9.827, -2.731], [-1.965, 11.792, -1.39], [-5.896, 7.862, -1.39], [1.965, 3.931, -1.39], [1.965, 7.862, -1.39], [-1.965, 3.931, -1.39], [-1.965, 7.862, -1.39], [-3.93, 3.931, -0.048], [-3.93, 7.862, -0.048], [-3.93, 11.792, -0.048], [0.0, 0.0, -0.048], [0.0, 3.931, -0.048], [0.0, 7.862, -0.048], [-3.93, 5.896, 1.39], [-3.93, 9.827, 1.39], [-3.93, 13.758, 1.39], [0.0, 1.965, 1.39], [0.0, 5.896, 1.39], [0.0, 9.827, 1.39], [-1.965, 13.758, 2.83], [-5.896, 9.827, 2.83], [1.965, 5.896, 2.83], [1.965, 9.827, 2.83], [-1.965, 5.896, 2.83], [-1.965, 9.827, 2.83], [-1.965, 11.792, 4.172], [-5.896, 7.862, 4.172], [1.965, 3.931, 4.172], [1.965, 7.862, 4.172], [-1.965, 3.931, 4.172], [-1.965, 7.862, 4.172], [-3.93, 3.931, 5.513], [-3.93, 7.862, 5.513], [-3.93, 11.792, 5.513], [0.0, 0.0, 5.513], [0.0, 3.931, 5.513], [0.0, 7.862, 5.513], [-3.922, 5.893, 6.986], [-3.97, 9.827, 6.935], [-3.975, 13.753, 6.954], [-0.016, 1.969, 6.93], [0.034, 5.898, 6.974], [0.053, 9.824, 6.947], [-1.96, 9.818, 8.274], [-5.949, 5.945, 8.363], [-5.944, 9.859, 8.378], [-1.917, 5.85, 8.407], [2.009, 9.805, 8.434], [1.971, 5.893, 8.485], [-2.011, 11.778, 9.612], [-1.928, 7.887, 9.641], [-6.05, 7.918, 9.73], [-1.825, 3.884, 9.81], [1.855, 3.891, 9.823], [2.111, 7.871, 9.846], [-3.994, 7.935, 10.785], [-3.933, 3.957, 10.822], [0.073, 7.994, 10.97], [-3.967, 11.685, 10.964], [0.047, 0.416, 11.446], [0.052, 3.503, 11.493], [-4.009, 5.958, 12.215], [-0.459, 6.018, 12.361], [-0.201, 9.982, 12.383], [-3.771, 9.625, 12.546], [-3.728, 13.317, 12.751], [-0.007, 1.982, 13.376], [-4.857, 11.443, 13.634], [0.453, 8.108, 13.657], [-2.356, 6.543, 13.704], [-7.276, 7.482, 13.714], [-1.637, 13.096, 13.77], [-4.69, 7.658, 13.77], [0.611, 4.426, 13.779], [-1.873, 9.307, 13.822], [-2.498, 2.605, 13.952], [-5.832, 9.531, 14.358], [2.556, 8.26, 14.466], [-3.415, 4.676, 14.531], [-2.717, 11.27, 14.572], [-0.363, 6.32, 14.726], [-0.704, 3.22, 15.203], [2.354, 4.902, 15.277], [-3.042, 7.976, 15.338], [-0.053, 9.522, 15.374], [-6.194, 6.523, 15.454], [0.292, 1.272, 16.036], [-4.464, 10.8, 16.123], [0.983, 7.564, 16.145], [-1.311, 12.386, 16.161], [-2.154, 5.997, 16.195], [-4.458, 14.594, 16.165], [-5.118, 8.328, 16.268], [-2.071, 9.824, 16.3], [-2.791, 3.433, 16.32], [0.297, 4.972, 16.335], [2.132, 9.346, 17.069], [-4.197, 6.331, 17.125], [1.326, 3.055, 17.066], [-1.088, 7.831, 17.139], [-3.457, 12.642, 17.02], [-0.668, 11.011, 17.852], [-6.937, 7.85, 17.832], [-1.467, 4.66, 17.888], [-3.806, 9.47, 17.866], [1.705, 6.239, 17.851], [0.714, 8.196, 18.682], [-1.64, 12.972, 18.678], [-0.07, 1.917, 18.67], [-2.424, 6.644, 18.713], [-4.775, 11.408, 18.672], [-2.514, 2.854, 18.793], [-4.863, 7.658, 18.818], [0.631, 4.426, 18.794], [-1.728, 9.213, 18.811], [-4.077, 13.913, 18.791], [2.794, 7.982, 19.622], [-3.487, 4.834, 19.636], [-5.856, 9.6, 19.622], [-0.336, 6.392, 19.63], [-2.7, 11.172, 19.636], [0.052, 9.55, 20.386], [-6.241, 6.446, 20.388], [-0.739, 3.248, 20.383], [-3.092, 8.015, 20.396], [2.402, 4.851, 20.39], [1.019, 7.593, 21.225], [-1.324, 12.358, 21.22], [0.235, 1.296, 21.224], [-2.114, 6.058, 21.226], [-4.479, 10.759, 21.216], [-2.815, 3.498, 21.33], [-5.18, 8.246, 21.334], [0.32, 5.054, 21.33], [-2.026, 9.82, 21.335], [-4.396, 14.508, 21.335], [2.082, 9.398, 22.167], [-4.186, 6.304, 22.169], [1.293, 3.098, 22.162], [-1.056, 7.868, 22.177], [-3.411, 12.556, 22.157], [-0.66, 11.019, 22.923], [-6.943, 7.809, 22.938], [-1.452, 4.725, 22.924], [-3.797, 9.422, 22.926], [1.682, 6.241, 22.928], [0.719, 8.205, 23.757], [-1.63, 12.991, 23.73], [-0.08, 1.891, 23.752], [-2.412, 6.708, 23.786], [-4.801, 11.352, 23.737], [-2.508, 2.911, 23.855], [-4.854, 7.63, 23.888], [0.623, 4.435, 23.877], [-1.718, 9.22, 23.883], [-4.098, 13.866, 23.871], [2.794, 7.941, 24.706], [-3.446, 4.905, 24.67], [-5.867, 9.541, 24.712], [-0.339, 6.392, 24.717], [-2.714, 11.179, 24.672], [0.076, 9.59, 25.432], [-6.279, 6.502, 25.463], [-0.742, 3.212, 25.454], [-3.116, 8.051, 25.509], [2.423, 4.771, 25.498]]}, "structure_relaxed_in_r2scan": {"lattice_angstrom": [[3.93, 7.861, 0.0], [-7.861, 7.861, 0.0], [0.961, -0.281, 42.396]], "species": ["Ni", "Ni", "Ni", "Ni", "Ni", "Ni", "Ni", "Ni", "Ni", "Ni", "Si", "Si", "Si", "Si", "Si", "Si", "Si", "Si", "Si", "Si", "Ni", "Ni", "Ni", "Ni", "Ni", "Ni", "Ni", "Ni", "Ni", "Ni", "P", "P", "P", "P", "P", "Ga", "Ga", "Ga", "Ga", "Ga", "Ga", "As", "As", "As", "As", "As", "As", "Ga", "Ga", "Ga", "Ga", "Ga", "Ga", "P", "P", "P", "P", "P", "P", "Ga", "Ga", "Ga", "Ga", "Ga", "Ga", "As", "As", "As", "As", "As", "As", "Ga", "Ga", "Ga", "Ga", "Ga", "Ga", "P", "P", "P", "P", "P", "P", "Ga", "Ga", "Ga", "Ga", "Ga", "Ga", "As", "As", "As", "As", "As", "As", "Ga", "Ga", "Ga", "Ga", "Ga", "Ga", "P", "P", "P", "P", "P", "P", "Ga", "Ga", "Ga", "Ga", "Ga", "Ga", "As", "As", "As", "As", "As", "As", "Ga", "Ga", "Ga", "Ga", "Ga", "Ga", "P", "P", "P", "P", "P", "P", "Ga", "Ga", "Ga", "Ga", "Ga", "Ga", "As", "As", "As", "As", "As", "Ni", "Ni", "Ni", "Ni", "Ni", "Ni", "Ni", "Ni", "Ni", "Ni", "Si", "Si", "Si", "Si", "Si", "Si", "Si", "Si", "Si", "Si", "Ni", "Ni", "Ni", "Ni", "Ni", "Ni", "Ni", "Ni", "Ni", "Ni", "Si", "Si", "Si", "Si", "Si", "Si", "Si", "Si", "Si", "Si", "Ni", "Ni", "Ni", "Ni", "Ni", "Ni", "Ni", "Ni", "Ni", "Ni", "Si", "Si", "Si", "Si", "Si", "Si", "Si", "Si", "Si", "Si", "Ni", "Ni", "Ni", "Ni", "Ni", "Ni", "Ni", "Ni", "Ni", "Ni", "Si", "Si", "Si", "Si", "Si", "Si", "Si", "Si", "Si", "Si", "Ni", "Ni", "Ni", "Ni", "Ni", "Ni", "Ni", "Ni", "Ni", "Ni", "Si", "Si", "Si", "Si", "Si", "Si", "Si", "Si", "Si", "Si"], "cartesian_positions_angstrom": [[-2.243, 12.74, -16.284], [0.056, 7.857, -16.146], [-5.369, 10.963, -16.15], [-0.785, 1.51, -16.108], [-3.051, 6.403, -16.094], [-3.73, 3.873, -16.044], [2.48, 6.854, -16.009], [-2.958, 10.144, -16.021], [-0.669, 5.306, -15.993], [-6.182, 8.548, -15.905], [0.318, 3.335, -15.362], [-4.309, 12.762, -15.246], [1.049, 9.728, -15.226], [-1.931, 8.196, -15.14], [-5.155, 6.629, -15.105], [-1.637, 11.463, -14.622], [0.669, 6.48, -14.398], [-4.568, 9.567, -14.348], [-0.067, 0.142, -14.298], [-2.431, 5.167, -14.218], [-6.578, 10.2, -13.68], [-2.639, 13.321, -13.737], [-3.424, 7.175, -13.668], [-0.046, 8.457, -13.583], [0.301, 11.109, -13.59], [-0.23, 4.529, -13.557], [-1.321, 1.965, -13.576], [-2.441, 9.666, -13.519], [2.713, 6.103, -13.542], [-5.874, 7.864, -13.32], [1.935, 4.172, -12.632], [2.0, 7.968, -12.526], [-2.097, 11.613, -12.382], [-1.846, 7.887, -12.392], [-1.884, 3.707, -12.33], [-7.443, 7.876, -11.446], [-4.363, 7.766, -11.439], [-4.099, 11.803, -11.059], [0.155, 4.021, -11.028], [-0.07, 11.777, -11.086], [0.107, 7.925, -11.042], [0.06, 1.915, -9.8], [-4.001, 9.706, -9.826], [-3.91, 13.855, -9.773], [-3.968, 5.95, -9.783], [0.021, 5.961, -9.638], [0.006, 9.857, -9.636], [-5.893, 9.808, -8.292], [-1.977, 13.733, -8.299], [-2.038, 9.803, -8.322], [-1.897, 1.978, -8.304], [-2.009, 5.927, -8.301], [2.025, 5.939, -8.266], [-1.982, 11.771, -6.963], [-5.897, 7.845, -6.945], [1.979, 3.934, -6.961], [1.979, 7.89, -6.936], [-1.958, 3.948, -6.966], [-1.982, 7.868, -6.946], [-3.93, 3.931, -5.61], [-3.93, 7.862, -5.61], [-3.93, 11.792, -5.61], [0.0, 0.0, -5.61], [0.0, 3.931, -5.61], [0.0, 7.862, -5.61], [-3.93, 5.896, -4.171], [-3.93, 9.827, -4.171], [-3.93, 13.758, -4.171], [0.0, 1.965, -4.171], [0.0, 5.896, -4.171], [0.0, 9.827, -4.171], [-1.965, 13.758, -2.731], [-5.896, 9.827, -2.731], [1.965, 5.896, -2.731], [1.965, 9.827, -2.731], [-1.965, 5.896, -2.731], [-1.965, 9.827, -2.731], [-1.965, 11.792, -1.39], [-5.896, 7.862, -1.39], [1.965, 3.931, -1.39], [1.965, 7.862, -1.39], [-1.965, 3.931, -1.39], [-1.965, 7.862, -1.39], [-3.93, 3.931, -0.048], [-3.93, 7.862, -0.048], [-3.93, 11.792, -0.048], [0.0, 0.0, -0.048], [0.0, 3.931, -0.048], [0.0, 7.862, -0.048], [-3.93, 5.896, 1.39], [-3.93, 9.827, 1.39], [-3.93, 13.758, 1.39], [0.0, 1.965, 1.39], [0.0, 5.896, 1.39], [0.0, 9.827, 1.39], [-1.965, 13.758, 2.83], [-5.896, 9.827, 2.83], [1.965, 5.896, 2.83], [1.965, 9.827, 2.83], [-1.965, 5.896, 2.83], [-1.965, 9.827, 2.83], [-1.965, 11.792, 4.172], [-5.896, 7.862, 4.172], [1.965, 3.931, 4.172], [1.965, 7.862, 4.172], [-1.965, 3.931, 4.172], [-1.965, 7.862, 4.172], [-3.93, 3.931, 5.513], [-3.93, 7.862, 5.513], [-3.93, 11.792, 5.513], [0.0, 0.0, 5.513], [0.0, 3.931, 5.513], [0.0, 7.862, 5.513], [-3.926, 5.892, 6.989], [-3.968, 9.826, 6.935], [-3.984, 13.752, 6.954], [-0.015, 1.968, 6.928], [0.041, 5.898, 6.97], [0.056, 9.825, 6.947], [-1.959, 9.81, 8.279], [-5.96, 5.934, 8.366], [-5.941, 9.848, 8.38], [-1.911, 5.844, 8.408], [2.011, 9.804, 8.441], [1.968, 5.885, 8.505], [-2.018, 11.765, 9.614], [-1.919, 7.882, 9.642], [-6.051, 7.904, 9.733], [-1.822, 3.889, 9.813], [1.862, 3.871, 9.826], [2.112, 7.875, 9.855], [-3.982, 7.902, 10.782], [-3.934, 3.961, 10.81], [0.065, 8.028, 10.982], [-3.964, 11.642, 10.989], [0.053, 0.429, 11.442], [0.051, 3.491, 11.494], [-4.02, 5.938, 12.242], [-0.401, 6.048, 12.371], [-0.191, 10.017, 12.406], [-3.779, 9.578, 12.557], [-3.769, 13.388, 12.675], [-0.033, 1.965, 13.391], [-4.769, 11.466, 13.637], [0.496, 8.117, 13.65], [-2.352, 6.503, 13.721], [-7.261, 7.502, 13.729], [-1.702, 13.077, 13.759], [-4.721, 7.664, 13.789], [0.602, 4.4, 13.763], [-1.852, 9.289, 13.828], [-2.493, 2.653, 13.971], [-5.838, 9.567, 14.337], [2.568, 8.221, 14.48], [-3.435, 4.684, 14.526], [-2.692, 11.227, 14.586], [-0.342, 6.332, 14.718], [-0.678, 3.217, 15.218], [2.357, 4.887, 15.266], [-3.023, 7.956, 15.312], [-0.034, 9.526, 15.367], [-6.201, 6.515, 15.448], [0.297, 1.284, 16.028], [-4.472, 10.798, 16.134], [0.99, 7.587, 16.163], [-1.319, 12.383, 16.163], [-2.141, 5.996, 16.209], [-4.455, 14.573, 16.182], [-5.099, 8.312, 16.255], [-2.058, 9.812, 16.312], [-2.788, 3.447, 16.324], [0.307, 4.989, 16.332], [2.135, 9.367, 17.072], [-4.197, 6.324, 17.111], [1.32, 3.076, 17.067], [-1.087, 7.84, 17.134], [-3.462, 12.639, 17.022], [-0.671, 11.011, 17.862], [-6.944, 7.857, 17.822], [-1.46, 4.659, 17.9], [-3.81, 9.46, 17.862], [1.704, 6.247, 17.861], [0.719, 8.2, 18.674], [-1.641, 12.966, 18.666], [-0.069, 1.919, 18.666], [-2.417, 6.642, 18.699], [-4.775, 11.392, 18.665], [-2.525, 2.86, 18.79], [-4.867, 7.646, 18.8], [0.631, 4.439, 18.789], [-1.737, 9.207, 18.808], [-4.08, 13.922, 18.786], [2.801, 7.99, 19.625], [-3.493, 4.836, 19.635], [-5.861, 9.584, 19.618], [-0.33, 6.403, 19.631], [-2.702, 11.167, 19.635], [0.052, 9.553, 20.383], [-6.24, 6.439, 20.374], [-0.737, 3.252, 20.382], [-3.098, 8.01, 20.387], [2.406, 4.858, 20.373], [1.022, 7.6, 21.218], [-1.332, 12.355, 21.211], [0.23, 1.31, 21.223], [-2.111, 6.06, 21.208], [-4.487, 10.768, 21.198], [-2.811, 3.502, 21.33], [-5.179, 8.234, 21.317], [0.33, 5.061, 21.325], [-2.025, 9.811, 21.328], [-4.386, 14.505, 21.324], [2.084, 9.404, 22.16], [-4.186, 6.302, 22.146], [1.291, 3.106, 22.15], [-1.047, 7.869, 22.162], [-3.416, 12.559, 22.148], [-0.661, 11.013, 22.903], [-6.94, 7.817, 22.919], [-1.446, 4.726, 22.906], [-3.804, 9.419, 22.901], [1.694, 6.25, 22.909], [0.724, 8.206, 23.748], [-1.62, 12.98, 23.706], [-0.072, 1.894, 23.738], [-2.402, 6.706, 23.758], [-4.795, 11.346, 23.707], [-2.514, 2.914, 23.853], [-4.857, 7.632, 23.863], [0.628, 4.446, 23.87], [-1.725, 9.222, 23.87], [-4.094, 13.878, 23.858], [2.794, 7.942, 24.686], [-3.444, 4.912, 24.636], [-5.857, 9.541, 24.691], [-0.336, 6.393, 24.684], [-2.708, 11.186, 24.639], [0.077, 9.584, 25.425], [-6.27, 6.487, 25.437], [-0.732, 3.213, 25.436], [-3.124, 8.045, 25.488], [2.429, 4.759, 25.478]]}}], "notes_on_the_results": {"notes": ["in cells 1, 2 and 3 the two interfaces together are rich in the semiconductor's anions, as the search could choose among a face's endings and add atoms; a real contact with fewer to draw on could have another barrier", "the search could add or remove atoms at the chemical potentials given, as if from a reservoir, and the interface energy includes what that gained; had the two crystals been their only source, with pure elements left over or the alloy's proportions shifted, the same cells would give 2.06 J/m², or less if those elements reacted in turn", "along (001) this ordered alloy is a stack of pure planes, and the search tried only three of each face's four endings, so which parent compound's layer meets the contact, and a surplus of up to a plane, may come from that limit or from only a slight preference"]}, "run_times": ["structure search with the learned potential PET-MAD, 4 runs (200 to 245 atoms): 913 to 1,196 s each on 16 vCPUs (AMD EPYC, Intel Xeon).", "r²SCAN relaxation in our DFT code, 3 runs (242 to 245 atoms): 275 to 416 s each on 60 vCPUs (AMD EPYC, Intel Xeon).", "r²SCAN single point in our DFT code (245 atoms): 1,503 s on 60 vCPUs (Intel Xeon).", "r²SCAN single point in our DFT code, 2 runs (242 to 244 atoms): 333 to 599 s each on 60 vCPUs (AMD EPYC)."]}